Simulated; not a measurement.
{"formula": "Ca2LaMg9", "space_group": "R-3m", "property": "Bader charges", "method": {"name": "r²SCAN, with Bader's analysis of the density", "program": "our DFT code", "known_error": "In our tests on over 100 crystals, our DFT code's and VASP's mean charges of an element differed by 0.01 e in the median, and by about 0.3 e at most, in perchlorates, where our DFT code's match a calculation with all the electrons."}, "notes": ["A Bader charge is not an oxidation state: in a salt it's usually smaller, and in an alloy it also counts how the atoms share the space.", "Our own script averages the atoms' charges, and gives any maximum of the density on a bond between two like atoms of a non-metal or metalloid to those atoms.", "Electrons between the atoms, as in an electride, count as an atom's unless the density has a maximum there."], "caution": "Some of these results are doubtful; see the notes after them.", "values": {"mean_charges_e": {"Ca": 1.27, "La": 1.11, "Mg": null}, "mean_basin_volumes_Å3": {"Ca": 17.9, "La": 31.7, "Mg": 27.2}, "electrons_outside_the_atoms_per_formula_unit": null}, "structure": {"cell": {"a": 6.152, "c": 29.914}, "sites": [["Ca", "6c", 0, 0, 0.1426], ["La", "3a", 0, 0, 0], ["Mg", "3b", 0, 0, 0.5], ["Mg", "6c", 0, 0, 0.3336], ["Mg", "18h", 0.1654, 0.8346, 0.2503]], "relaxed_in": "r²SCAN", "starting_structure": "a calculated one from the Alexandria database"}, "ground_state": {"method": "r²SCAN", "program": "our DFT code", "energy_above_hull_meV_per_atom": 22, "magnetic_order": "none"}, "notes_on_the_results": {"notes": ["The density has maxima away from the nuclei, whose 1.36 electrons per formula unit belong to no atom.", "Some are so faint that a small change of the density could remove them. Mg has −0.25 e with them and about −0.41 without, so its charge is not settled.", "The basins leave out 5% of the cell, where the density is under 0.001 electrons per bohr³ or belongs to no atom."]}, "run_times": {"this_property": ["Our DFT code, r²SCAN single point with Bader charges (12 atoms, 256 k-points): 60 s on 4 vCPUs (AMD EPYC)."]}}